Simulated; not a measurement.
{"formula": "AgGa3Al", "space_group": "Pmma", "property": "electric field gradients and quadrupole couplings", "method": {"name": "r²SCAN", "program": "dft", "known_error": "In our tests on 74 crystals, 83 quadrupole couplings of various elements lay typically 10% from the measured ones, and within 25% four times in five, though small ones can be far off."}, "notes": ["The gradients are for atoms at rest. Vzz is the tensor's principal value of largest size. A coupling is the size of eQVzz/h, for the isotope's tabulated quadrupole moment Q (Stone, IAEA, INDC(NDS)-0833, 2021). A site's number counts its element's sites in the structure's order."], "caution": "Some of these results are doubtful; see the notes after them.", "values": {"sites": {"Ag": {"Vzz_1e21_V_per_m2": 6.15, "asymmetry": 0.31}, "Ga1": {"Vzz_1e21_V_per_m2": -7.36, "asymmetry": 0.23, "isotope": "69Ga", "quadrupole_coupling_size_MHz": 30.4, "highest_NQR_line_MHz": 15.3}, "Ga2": {"Vzz_1e21_V_per_m2": -3.92, "asymmetry": 0.72, "isotope": "69Ga", "quadrupole_coupling_size_MHz": 16.2, "highest_NQR_line_MHz": 8.78}, "Al": {"Vzz_1e21_V_per_m2": 1.84, "asymmetry": 0.43, "Vzz_axis": "along a", "isotope": "27Al", "quadrupole_coupling_size_MHz": 6.54, "highest_NQR_line_MHz": 1.9}}}, "structure": {"cell": {"a": 10.498, "b": 2.852, "c": 6.013}, "sites": [["Ag", "2a", 0, 0, 0], ["Ga", "2f", 0.25, 0.5, 0.0094], ["Ga", "4j", 0.0959, 0.5, 0.6491], ["Al", "2e", 0.25, 0, 0.3808]], "relaxed_in": "r²SCAN", "starting_structure": "a calculated one from the Alexandria database"}, "ground_state": {"method": "r²SCAN", "program": "dft", "energy_above_hull_meV_per_atom": 102, "magnetic_order": "none"}, "notes_on_the_results": {"notes": ["By Löwdin's projections, Al's p orbital along the axis of Vzz holds 0.57 electrons, and the two across it 0.67 each on average. These counts move charge from anions to cations, so they compare only between sites with like neighbours, and to about 0.03 electron. In our tests an imbalance of under 0.2 electron followed the gradient poorly.", "At Ag, Ga1 and Ga2, a coarser mesh of k-points may change the gradient by up to a quarter, or by 0.04 × 10²¹ V/m² where it is small."]}, "run_times": {"this_property": ["r²SCAN single point with electric field gradients, 2 runs (10 atoms): 11 s (1,080 k-points) and 17 s (2,268 k-points) on 16 vCPUs (AMD EPYC).", "r²SCAN single point (10 atoms, 504 k-points): 51 s on 4 vCPUs (Intel Xeon).", "Together these used 11 vCPU-minutes."]}}